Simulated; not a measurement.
{"formula": "Ca5Au2Sn", "space_group": "I4/mcm", "property": "Mössbauer parameters", "of": {"nucleus": "119Sn"}, "method": {"name": "r²SCAN", "program": "dft", "known_error": "In our tests its isomer shifts missed 27 measured ones by 0.12 mm/s on average, and its splittings were typically a quarter off, and too large for tin(II)."}, "notes": ["The parameters are for atoms at rest. Velocities are for the γ ray of 23.87 keV. The splitting has the sign of eQVzz, for the excited level's tabulated quadrupole moment Q of −132 mb (Stone, IAEA, INDC(NDS)-0833, 2021).", "The isomer shift is against CaSnO₃ or SnO₂, from the density at the nucleus by a straight line that is fitted to the measured shifts of 27 sites. How well it ranks similar crystals hasn't been tested.", "Spin–orbit coupling is left out, which can move the gradients at and beside Au and Sn. In our tests it moved some heavy elements' by next to nothing, and Bi's in Bi₂Se₃ by over half."], "structure": {"cell": {"a": 7.948, "c": 14.763}, "sites": [["Ca", "4c", 0, 0, 0], ["Ca", "16l", 0.1732, 0.6732, 0.1403], ["Au", "8h", 0.3753, 0.8753, 0], ["Sn", "4a", 0, 0, 0.25]], "relaxed_in": "r²SCAN", "starting_structure": "a calculated one from the Alexandria database"}, "values": {"sites": {"Sn": {"isomer_shift_mm_per_s": 1.87, "quadrupole_splitting_mm_per_s": -0.16, "Vzz_1e21_V_per_m2": 1.88, "asymmetry": 0, "Vzz_axis": "along c (towards a neighbouring Ca)"}}}, "ground_state": {"method": "r²SCAN", "program": "dft", "energy_above_hull_meV_per_atom": 13, "magnetic_order": "none"}, "notes_on_the_results": {"notes": ["At Sn, a coarser mesh of k-points changes the quadrupole splitting by 0.01 mm/s.", "By Löwdin's projections, Sn's valence shell holds 1.49 s and 3.74 p electrons, of which the p orbital along the axis of Vzz holds 1.23 electrons, and the two across it 1.25 each on average. These counts move charge from anions to cations, so they compare only between sites with like neighbours, and to about 0.03 electron. In our tests an imbalance of under 0.2 electron followed the gradient poorly. In a few test crystals an s electron was worth about +3.6 mm/s of shift, and a p electron −0.4."]}, "run_times": {"this_property": ["r²SCAN single point with electric field gradients (16 atoms, 432 k-points): 16 s on 16 vCPUs (Intel Xeon).", "r²SCAN single point with electric field gradients (16 atoms, 200 k-points): 18 s on 4 vCPUs (AMD EPYC).", "r²SCAN single point (16 atoms, 200 k-points): 30 s on 4 vCPUs (AMD EPYC).", "Together these used 7.5 vCPU-minutes."]}}